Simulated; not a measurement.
{"formula": "Ba2Mg2CuP3", "space_group": "P6_3/mmc", "property": "effective masses", "method": {"name": "r²SCAN without spin–orbit coupling or phonons, as the bare bands' conductivity masses, averaged over each edge's carriers at 300 K", "program": "The DFT code and BoltzTraP2 26.3.1"}, "notes": ["A carrier's mass is the harmonic mean over directions.", "The distance to the next band is the least at one k-point, among the states within 0.1 eV of the edge.", "Spin–orbit coupling splits a degenerate valence top, and can make the holes' density-of-states mass lighter."], "caution": "Some of these results are doubtful; see the notes after them.", "values": {"electron_mass_mₑ": 0.87, "electron_masses_by_direction_mₑ": {"in the ab plane": 0.59, "along c": 16}, "electron_density_of_states_mass_mₑ": 3.3, "effective_density_of_conduction_states_at_300_K_per_cm3": 1.5e+20, "conduction_bottom_at": "L", "distance_to_the_next_conduction_band_eV": 0.0, "hole_mass_mₑ": 0.51, "hole_masses_by_direction_mₑ": {"in the ab plane": 0.35, "along c": 20}, "hole_density_of_states_mass_mₑ": 1.3, "effective_density_of_valence_states_at_300_K_per_cm3": 3.8e+19, "valence_top_at": "Γ", "distance_to_the_next_valence_band_eV": 0.0}, "structure": {"cell": {"a": 4.305, "c": 24.349}, "sites": [["Ba", "4e", 0, 0, 0.1573], ["Mg", "4f", "1/3", "2/3", 0.5384], ["Cu", "2c", "1/3", "2/3", 0.25], ["P", "2d", "1/3", "2/3", 0.75], ["P", "4f", "1/3", "2/3", 0.0699]], "relaxed_in": "r²SCAN", "starting_structure": "a calculated one, made by putting other elements into a structure from the Materials Project or the Crystallography Open Database and relaxing it with the learned potential PET-OMat"}, "ground_state": {"method": "r²SCAN", "program": "dft", "energy_above_hull_meV_per_atom": 7, "magnetic_order": "none"}, "notes_on_the_results": {"notes": ["Two bands meet at the conduction bottom.", "Two bands meet at the valence top.", "HSE06 puts the conduction bottom at M, so the electrons' masses may differ from these.", "The gap of these bands, 0.62 eV, is well under HSE06's with spin–orbit coupling, 1.03, so their edges may be other states than the real ones, or have other shapes.", "The remaining notes are on the crystal's structure and ground state.", "At its size, the gap in r²SCAN is typically 20 to 40% too narrow, by our tests, and can be under half the real one."], "on_the_method": {"known_error": "These bands' gap is far from HSE06's, which our tests don't cover, and a light band's mass can then be off by a factor of two or more."}}, "run_times": {"this_property": ["r²SCAN single point with band energies, 6 runs (16 atoms, 98 k-points): from 9 s (bands at 28 k-points) to 28 s (bands at 320 k-points) on 16 vCPUs (AMD EPYC), summing to 1.7 min.", "r²SCAN single point with band energies (16 atoms, 98 k-points, bands at 1 k-point): 13 s on 4 vCPUs (AMD EPYC).", "BoltzTraP2, band interpolation and Boltzmann transport (16 atoms, 8 bands, 238 irreducible k-points): 12 s on 4 vCPUs (Intel Xeon).", "Together these used 29 vCPU-minutes."]}}